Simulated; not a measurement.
{"material": "amorphous Lu₀.₇Al₀.₃O₁.₅ on 4H-SiC", "family": "amorphous insulators on GaN and silicon carbide", "design": {"channel": "4H-SiC", "host": "Lu", "guest": "Al", "share": 0.3, "nitrogen": 0}, "what": "one periodic stack of amorphous Lu₀.₇Al₀.₃O₁.₅ and 4H-SiC(0001), with two interfaces", "formula": "Al12Lu28C120H24O72Si120", "method": "Quenched from the melt with the learned potential PET-MAD, and partly relaxed in r²SCAN with the channel's inner planes held. The barriers use this stack's line-up, HSE06 edges for the channel, and dielectric-dependent PBE0 edges for the vibrating glass. The channel is two mirrored halves, whose backs are capped with hydrogen and face each other across a gap.", "check_against_measurements": {"summary": "Barriers for holes were compared with 18 photoemission values from three groups, mostly of simple oxides on GaN. A change of insulator within one group's values was 0.63 eV off, against 1.03 eV for predicting no change, but among the metal oxides alone it was hardly better than predicting no change. Barriers for electrons failed the same check (1.6 eV off, no better than no change), and oxynitrides, the interface's own dipole and the other properties are unchecked.", "properties": {"barrier for holes": {"bar": "missed, with an error in a change of 0.63 eV, where 0.5 was allowed and predicting no change gives 1.03", "least_change_taken_as_resolved": "0.65 eV"}}, "failed": {"barrier for electrons": "an error in a change of 1.63 eV, against a bar of 0.50 and 1.60 for predicting no change"}}, "known_limit": "Against 12 measured cases on GaN and SiC, ten of this method's conduction edges were within about 0.8 eV, as often high as low. MgO's was about 3 eV too low, and that of an oxide of Al and Ti 1.5 eV too high. So a change in the barrier for electrons between insulators was no better than predicting none.", "caveats": ["By our own rule, a cell is partly crystallised if its cations' strongest Bragg peak is over half a perfect crystal's. Glassy ones have 0.15 to 0.4 of it, and some lie between.", "The hybrid's gaps of these glasses can miss those of real films by about 2 eV either way. Silica's is 9.9 eV against a measured 8.9 (Afanas'ev and Stesmans, 2000), and MgO's barriers on GaN are 2.3 eV for holes and 0.1 for electrons, against a measured 1.2 and 2.8 (Supardan and colleagues, 2019)."], "quench_ps": 13.8, "partly_crystallised": false, "strongest_bragg_peak_of_the_cations": 0.376, "barriers_ev": {"electrons": 0.573, "holes": 2.427}, "r2scan_gap_at_one_k_point_ev": 2.51, "largest_force_left_ev_angstrom": 0.191, "structure_from_learned_potential": {"lattice_angstrom": [[9.228, 5.328, 0.0], [-9.228, 5.328, 0.0], [0.0, 0.0, 44.157]], "sites_fractional": [["Si", 0.9982, 0.5049, 0.6216], ["Si", 0.1689, 0.8367, 0.6214], ["Si", 0.9981, 0.9995, 0.6225], ["Si", 0.1623, 0.3305, 0.6218], ["Si", 0.3265, 0.6619, 0.6215], ["Si", 0.3327, 0.1683, 0.62], ["Si", 0.4997, 0.5008, 0.6197], ["Si", 0.6681, 0.8333, 0.6199], ["Si", 0.5008, 0.0073, 0.6204], ["Si", 0.6666, 0.3384, 0.6208], ["Si", 0.8345, 0.668, 0.6204], ["Si", 0.832, 0.1677, 0.6185], ["C", 0.1657, 0.6687, 0.6068], ["C", 0.3331, 0.0016, 0.6063], ["C", 0.1639, 0.1663, 0.607], ["C", 0.3301, 0.4981, 0.6071], ["C", 0.4975, 0.8338, 0.6083], ["C", 0.4989, 0.3347, 0.6059], ["C", 0.6671, 0.667, 0.606], ["C", 0.8332, 0.9998, 0.6061], ["C", 0.6658, 0.17, 0.6057], ["C", 0.8336, 0.5026, 0.6062], ["C", 0.0013, 0.8351, 0.6072], ["C", 0.0006, 0.3376, 0.607], ["Si", 0.1663, 0.667, 0.5638], ["Si", 0.3331, 0.0001, 0.5635], ["Si", 0.1658, 0.1666, 0.564], ["Si", 0.3323, 0.4993, 0.5638], ["Si", 0.4993, 0.8334, 0.5642], ["Si", 0.4998, 0.3335, 0.5634], ["Si", 0.667, 0.6666, 0.5633], ["Si", 0.8336, 0.9996, 0.5635], ["Si", 0.6662, 0.1672, 0.5633], ["Si", 0.8336, 0.5004, 0.5636], ["Si", 0.0004, 0.8338, 0.564], ["Si", 0.0006, 0.3346, 0.5638], ["C", 0.1667, 0.5, 0.5495], ["C", 0.3333, 0.8333, 0.5495], ["C", 0.1667, 1.0, 0.5495], ["C", 0.3333, 0.3333, 0.5495], ["C", 0.5, 0.6667, 0.5495], ["C", 0.5, 0.1667, 0.5495], ["C", 0.6667, 0.5, 0.5495], ["C", 0.8333, 0.8333, 0.5495], ["C", 0.6667, 1.0, 0.5495], ["C", 0.8333, 0.3333, 0.5495], ["C", 0.0, 0.6667, 0.5495], ["C", 0.0, 0.1667, 0.5495], ["Si", 0.1667, 0.5, 0.5066], ["Si", 0.3333, 0.8333, 0.5066], ["Si", 0.1667, 1.0, 0.5066], ["Si", 0.3333, 0.3333, 0.5066], ["Si", 0.5, 0.6667, 0.5066], ["Si", 0.5, 0.1667, 0.5066], ["Si", 0.6667, 0.5, 0.5066], ["Si", 0.8333, 0.8333, 0.5066], ["Si", 0.6667, 1.0, 0.5066], ["Si", 0.8333, 0.3333, 0.5066], ["Si", 0.0, 0.6667, 0.5066], ["Si", 0.0, 0.1667, 0.5066], ["C", 0.1667, 0.6667, 0.4923], ["C", 0.3333, 0.0, 0.4923], ["C", 0.1667, 0.1667, 0.4923], ["C", 0.3333, 0.5, 0.4923], ["C", 0.5, 0.8333, 0.4923], ["C", 0.5, 0.3333, 0.4923], ["C", 0.6667, 0.6667, 0.4923], ["C", 0.8333, 0.0, 0.4923], ["C", 0.6667, 0.1667, 0.4923], ["C", 0.8333, 0.5, 0.4923], ["C", 0.0, 0.8333, 0.4923], ["C", 0.0, 0.3333, 0.4923], ["Si", 0.1667, 0.6667, 0.4495], ["Si", 0.3333, 0.0, 0.4495], ["Si", 0.1667, 0.1667, 0.4495], ["Si", 0.3333, 0.5, 0.4495], ["Si", 0.5, 0.8333, 0.4495], ["Si", 0.5, 0.3333, 0.4495], ["Si", 0.6667, 0.6667, 0.4495], ["Si", 0.8333, 0.0, 0.4495], ["Si", 0.6667, 0.1667, 0.4495], ["Si", 0.8333, 0.5, 0.4495], ["Si", 0.0, 0.8333, 0.4495], ["Si", 0.0, 0.3333, 0.4495], ["C", 1.0, 0.5, 0.4354], ["C", 0.1667, 0.8333, 0.4354], ["C", 0.0, 0.0, 0.4354], ["C", 0.1667, 0.3333, 0.4354], ["C", 0.3333, 0.6667, 0.4354], ["C", 0.3333, 0.1667, 0.4354], ["C", 0.5, 0.5, 0.4354], ["C", 0.6667, 0.8333, 0.4354], ["C", 0.5, 1.0, 0.4354], ["C", 0.6667, 0.3333, 0.4354], ["C", 0.8333, 0.6667, 0.4354], ["C", 0.8333, 0.1667, 0.4354], ["Si", 1.0, 0.5, 0.3925], ["Si", 0.1667, 0.8333, 0.3925], ["Si", 0.0, 0.0, 0.3925], ["Si", 0.1667, 0.3333, 0.3925], ["Si", 0.3333, 0.6667, 0.3925], ["Si", 0.3333, 0.1667, 0.3925], ["Si", 0.5, 0.5, 0.3925], ["Si", 0.6667, 0.8333, 0.3925], ["Si", 0.5, 1.0, 0.3925], ["Si", 0.6667, 0.3333, 0.3925], ["Si", 0.8333, 0.6667, 0.3925], ["Si", 0.8333, 0.1667, 0.3925], ["C", 0.1667, 0.6667, 0.3782], ["C", 0.3333, 0.0, 0.3782], ["C", 0.1667, 0.1667, 0.3782], ["C", 0.3333, 0.5, 0.3782], ["C", 0.5, 0.8333, 0.3782], ["C", 0.5, 0.3333, 0.3782], ["C", 0.6667, 0.6667, 0.3782], ["C", 0.8333, 0.0, 0.3782], ["C", 0.6667, 0.1667, 0.3782], ["C", 0.8333, 0.5, 0.3782], ["C", 0.0, 0.8333, 0.3782], ["C", 0.0, 0.3333, 0.3782], ["H", 0.1667, 0.6667, 0.354], ["H", 0.3333, 0.0, 0.354], ["H", 0.1667, 0.1667, 0.354], ["H", 0.3333, 0.5, 0.354], ["H", 0.5, 0.8333, 0.354], ["H", 0.5, 0.3333, 0.354], ["H", 0.6667, 0.6667, 0.354], ["H", 0.8333, 0.0, 0.354], ["H", 0.6667, 0.1667, 0.354], ["H", 0.8333, 0.5, 0.354], ["H", 0.0, 0.8333, 0.354], ["H", 0.0, 0.3333, 0.354], ["Si", 0.9983, 0.5011, 0.0002], ["Si", 0.166, 0.8326, 0.0018], ["Si", 0.0032, 0.0049, 0.0002], ["Si", 0.1673, 0.344, 0.9983], ["Si", 0.3374, 0.6725, 0.0002], ["Si", 0.332, 0.1713, 0.9985], ["Si", 0.506, 0.5068, 0.0], ["Si", 0.6701, 0.837, 0.9997], ["Si", 0.5009, 0.0041, 0.9997], ["Si", 0.6676, 0.332, 0.001], ["Si", 0.8316, 0.6672, 0.0015], ["Si", 0.8325, 0.17, 0.0006], ["C", 0.167, 0.6657, 0.0147], ["C", 0.3328, 0.0042, 0.0138], ["C", 0.1682, 0.1742, 0.0131], ["C", 0.337, 0.5047, 0.0135], ["C", 0.5033, 0.8377, 0.0138], ["C", 0.5005, 0.3353, 0.0131], ["C", 0.6682, 0.6713, 0.0152], ["C", 0.8353, 0.0035, 0.0137], ["C", 0.6664, 0.1674, 0.0152], ["C", 0.8329, 0.501, 0.0147], ["C", 0.9996, 0.8357, 0.0145], ["C", 0.9997, 0.3362, 0.0143], ["Si", 0.1666, 0.6659, 0.0573], ["Si", 0.3334, 0.0013, 0.0568], ["Si", 0.1672, 0.1684, 0.0565], ["Si", 0.3338, 0.5007, 0.0567], ["Si", 0.5007, 0.834, 0.0568], ["Si", 0.4997, 0.3332, 0.0567], ["Si", 0.6666, 0.6676, 0.0575], ["Si", 0.8335, 0.0005, 0.0569], ["Si", 0.6665, 0.1666, 0.0574], ["Si", 0.8334, 0.4999, 0.0574], ["Si", 0.9998, 0.8339, 0.0573], ["Si", 0.0002, 0.3339, 0.057], ["C", 0.1667, 0.5, 0.0712], ["C", 0.3333, 0.8333, 0.0712], ["C", 0.1667, 1.0, 0.0712], ["C", 0.3333, 0.3333, 0.0712], ["C", 0.5, 0.6667, 0.0712], ["C", 0.5, 0.1667, 0.0712], ["C", 0.6667, 0.5, 0.0712], ["C", 0.8333, 0.8333, 0.0712], ["C", 0.6667, 1.0, 0.0712], ["C", 0.8333, 0.3333, 0.0712], ["C", 0.0, 0.6667, 0.0712], ["C", 0.0, 0.1667, 0.0712], ["Si", 0.1667, 0.5, 0.114], ["Si", 0.3333, 0.8333, 0.114], ["Si", 0.1667, 1.0, 0.114], ["Si", 0.3333, 0.3333, 0.114], ["Si", 0.5, 0.6667, 0.114], ["Si", 0.5, 0.1667, 0.114], ["Si", 0.6667, 0.5, 0.114], ["Si", 0.8333, 0.8333, 0.114], ["Si", 0.6667, 1.0, 0.114], ["Si", 0.8333, 0.3333, 0.114], ["Si", 0.0, 0.6667, 0.114], ["Si", 0.0, 0.1667, 0.114], ["C", 0.1667, 0.6667, 0.1283], ["C", 0.3333, 0.0, 0.1283], ["C", 0.1667, 0.1667, 0.1283], ["C", 0.3333, 0.5, 0.1283], ["C", 0.5, 0.8333, 0.1283], ["C", 0.5, 0.3333, 0.1283], ["C", 0.6667, 0.6667, 0.1283], ["C", 0.8333, 0.0, 0.1283], ["C", 0.6667, 0.1667, 0.1283], ["C", 0.8333, 0.5, 0.1283], ["C", 0.0, 0.8333, 0.1283], ["C", 0.0, 0.3333, 0.1283], ["Si", 0.1667, 0.6667, 0.1711], ["Si", 0.3333, 0.0, 0.1711], ["Si", 0.1667, 0.1667, 0.1711], ["Si", 0.3333, 0.5, 0.1711], ["Si", 0.5, 0.8333, 0.1711], ["Si", 0.5, 0.3333, 0.1711], ["Si", 0.6667, 0.6667, 0.1711], ["Si", 0.8333, 0.0, 0.1711], ["Si", 0.6667, 0.1667, 0.1711], ["Si", 0.8333, 0.5, 0.1711], ["Si", 0.0, 0.8333, 0.1711], ["Si", 0.0, 0.3333, 0.1711], ["C", 1.0, 0.5, 0.1852], ["C", 0.1667, 0.8333, 0.1852], ["C", 0.0, 0.0, 0.1852], ["C", 0.1667, 0.3333, 0.1852], ["C", 0.3333, 0.6667, 0.1852], ["C", 0.3333, 0.1667, 0.1852], ["C", 0.5, 0.5, 0.1852], ["C", 0.6667, 0.8333, 0.1852], ["C", 0.5, 1.0, 0.1852], ["C", 0.6667, 0.3333, 0.1852], ["C", 0.8333, 0.6667, 0.1852], ["C", 0.8333, 0.1667, 0.1852], ["Si", 1.0, 0.5, 0.2281], ["Si", 0.1667, 0.8333, 0.2281], ["Si", 0.0, 0.0, 0.2281], ["Si", 0.1667, 0.3333, 0.2281], ["Si", 0.3333, 0.6667, 0.2281], ["Si", 0.3333, 0.1667, 0.2281], ["Si", 0.5, 0.5, 0.2281], ["Si", 0.6667, 0.8333, 0.2281], ["Si", 0.5, 1.0, 0.2281], ["Si", 0.6667, 0.3333, 0.2281], ["Si", 0.8333, 0.6667, 0.2281], ["Si", 0.8333, 0.1667, 0.2281], ["C", 0.1667, 0.6667, 0.2424], ["C", 0.3333, 0.0, 0.2424], ["C", 0.1667, 0.1667, 0.2424], ["C", 0.3333, 0.5, 0.2424], ["C", 0.5, 0.8333, 0.2424], ["C", 0.5, 0.3333, 0.2424], ["C", 0.6667, 0.6667, 0.2424], ["C", 0.8333, 0.0, 0.2424], ["C", 0.6667, 0.1667, 0.2424], ["C", 0.8333, 0.5, 0.2424], ["C", 0.0, 0.8333, 0.2424], ["C", 0.0, 0.3333, 0.2424], ["H", 0.1667, 0.6667, 0.2666], ["H", 0.3333, 0.0, 0.2666], ["H", 0.1667, 0.1667, 0.2666], ["H", 0.3333, 0.5, 0.2666], ["H", 0.5, 0.8333, 0.2666], ["H", 0.5, 0.3333, 0.2666], ["H", 0.6667, 0.6667, 0.2666], ["H", 0.8333, 0.0, 0.2666], ["H", 0.6667, 0.1667, 0.2666], ["H", 0.8333, 0.5, 0.2666], ["H", 0.0, 0.8333, 0.2666], ["H", 0.0, 0.3333, 0.2666], ["O", 0.7328, 0.4721, 0.8489], ["O", 0.177, 0.9366, 0.9182], ["Lu", 0.1092, 0.4588, 0.8131], ["Lu", 0.4241, 0.5354, 0.7512], ["Al", 0.0688, 0.1952, 0.7644], ["O", 0.7038, 0.0116, 0.7054], ["O", 0.6256, 0.1354, 0.8573], ["Lu", 0.9852, 0.6893, 0.93], ["Lu", 0.4929, 0.8331, 0.6801], ["O", 0.0466, 0.466, 0.8619], ["O", 0.8368, 0.6697, 0.658], ["O", 0.3262, 0.1802, 0.9602], ["Al", 0.8345, 0.3375, 0.9424], ["Al", 0.1637, 0.0745, 0.9375], ["O", 0.6694, 0.7321, 0.7692], ["Lu", 0.0886, 0.3121, 0.8869], ["O", 0.0784, 0.3617, 0.7668], ["Lu", 0.3331, 0.8709, 0.9339], ["O", 0.8953, 0.394, 0.8035], ["Al", 0.6908, 0.6907, 0.942], ["O", 0.5329, 0.5237, 0.9632], ["O", 0.2293, 0.2051, 0.7801], ["O", 0.8992, 0.2756, 0.9112], ["O", 0.9911, 0.9987, 0.6593], ["O", 0.8135, 0.5329, 0.7647], ["Lu", 0.4415, 0.7153, 0.8228], ["O", 0.5031, 0.0195, 0.6583], ["O", 0.2226, 0.6868, 0.8188], ["O", 0.3976, 0.7186, 0.8713], ["O", 0.2689, 0.4343, 0.7178], ["O", 0.9012, 0.1408, 0.8566], ["Lu", 0.1868, 0.7021, 0.8668], ["O", 0.535, 0.1698, 0.7162], ["O", 0.9847, 0.4929, 0.9623], ["O", 0.0034, 0.5248, 0.6589], ["O", 0.6818, 0.9469, 0.8966], ["Al", 0.442, 0.5916, 0.8859], ["O", 0.4568, 0.2102, 0.8278], ["O", 0.3939, 0.87, 0.7195], ["Al", 0.718, 0.6077, 0.7494], ["O", 0.0816, 0.5993, 0.7266], ["O", 0.5757, 0.4923, 0.7232], ["O", 0.6467, 0.9239, 0.8255], ["O", 0.3328, 0.1683, 0.6569], ["O", 0.8452, 0.7967, 0.916], ["O", 0.314, 0.003, 0.7799], ["Lu", 0.3862, 0.3719, 0.82], ["O", 0.1569, 0.3236, 0.66], ["Lu", 0.3451, 0.3361, 0.6866], ["Lu", 0.0749, 0.9369, 0.8752], ["O", 0.8476, 0.7426, 0.7217], ["O", 0.6855, 0.8352, 0.9621], ["Lu", 0.8215, 0.3621, 0.8719], ["O", 0.337, 0.6801, 0.9628], ["O", 0.448, 0.8422, 0.7797], ["O", 0.3417, 0.5257, 0.7961], ["O", 0.8198, 0.6594, 0.9645], ["O", 0.8265, 0.177, 0.9634], ["O", 0.9447, 0.1003, 0.7954], ["O", 0.1672, 0.3733, 0.9619], ["Al", 0.708, 0.0204, 0.861], ["O", 0.4493, 0.2252, 0.8958], ["O", 0.2844, 0.4763, 0.9076], ["Lu", 0.1302, 0.4779, 0.6915], ["O", 0.6705, 0.3471, 0.6571], ["O", 0.5035, 0.5607, 0.8501], ["Lu", 0.9146, 0.4049, 0.7524], ["Al", 0.4505, 0.1318, 0.8643], ["Lu", 0.6662, 0.6572, 0.6862], ["Al", 0.2161, 0.5331, 0.9394], ["Lu", 0.2434, 0.7974, 0.7542], ["O", 0.5279, 0.4277, 0.7804], ["O", 0.1594, 0.8162, 0.9655], ["Lu", 0.0076, 0.6997, 0.6889], ["O", 0.0756, 0.1148, 0.9068], ["O", 0.0138, 0.0143, 0.9629], ["Al", 0.9994, 0.9017, 0.7384], ["O", 0.8314, 0.1682, 0.6549], ["O", 0.4952, 0.0027, 0.9633], ["Lu", 0.6019, 0.8954, 0.7443], ["O", 0.2933, 0.1751, 0.7185], ["O", 0.3145, 0.65, 0.659], ["O", 0.5813, 0.5858, 0.9088], ["O", 0.9179, 0.3053, 0.7095], ["Lu", 0.7024, 0.3993, 0.8038], ["O", 0.7861, 0.4488, 0.9146], ["O", 0.5025, 0.5035, 0.6571], ["Lu", 0.8406, 0.0231, 0.9289], ["Lu", 0.5034, 0.037, 0.8075], ["Lu", 0.5432, 0.3638, 0.9311], ["Lu", 0.8166, 0.8718, 0.8039], ["Lu", 0.7013, 0.2129, 0.6865], ["O", 0.9912, 0.7098, 0.8796], ["Lu", 0.3301, 0.0262, 0.6925], ["O", 0.013, 0.888, 0.7782], ["O", 0.1247, 0.0497, 0.8319], ["O", 0.6253, 0.1979, 0.7775], ["Lu", 0.9256, 0.1071, 0.69], ["O", 0.1762, 0.8427, 0.6591], ["O", 0.5302, 0.7147, 0.7166], ["Al", 0.1763, 0.0289, 0.7951], ["O", 0.6656, 0.8216, 0.6571], ["O", 0.858, 0.838, 0.8473], ["O", 0.9884, 0.0617, 0.735], ["O", 0.3033, 0.9496, 0.8631], ["Al", 0.0286, 0.1469, 0.8308], ["O", 0.136, 0.8791, 0.7217], ["O", 0.1735, 0.3186, 0.8398], ["Lu", 0.4499, 0.2247, 0.7528], ["O", 0.6747, 0.3224, 0.9637], ["O", 0.172, 0.6523, 0.9174], ["Lu", 0.7558, 0.6512, 0.8734]]}, "structure_after_r2scan": {"lattice_angstrom": [[9.228, 5.328, 0.0], [-9.228, 5.328, 0.0], [0.0, 0.0, 44.157]], "sites_fractional": [["Si", 0.9981, 0.504, 0.6206], ["Si", 0.1685, 0.8364, 0.6207], ["Si", 1.0, 0.9991, 0.6218], ["Si", 0.1652, 0.3298, 0.6216], ["Si", 0.3281, 0.6628, 0.6208], ["Si", 0.3345, 0.1704, 0.6206], ["Si", 0.5017, 0.502, 0.6206], ["Si", 0.6713, 0.8333, 0.6198], ["Si", 0.5021, 0.0073, 0.6205], ["Si", 0.6668, 0.3379, 0.6208], ["Si", 0.8337, 0.6672, 0.62], ["Si", 0.8334, 0.1677, 0.6184], ["C", 0.1665, 0.6687, 0.6064], ["C", 0.3343, 0.0028, 0.6066], ["C", 0.1659, 0.1661, 0.6068], ["C", 0.3321, 0.4986, 0.6072], ["C", 0.4997, 0.8343, 0.6083], ["C", 0.5, 0.3357, 0.6062], ["C", 0.6674, 0.6667, 0.6058], ["C", 0.8347, 0.0004, 0.6058], ["C", 0.6669, 0.17, 0.6058], ["C", 0.8332, 0.5016, 0.6059], ["C", 0.0011, 0.8342, 0.6067], ["C", 0.0022, 0.3371, 0.6069], ["Si", 0.1664, 0.6669, 0.5637], ["Si", 0.3334, 0.0005, 0.5638], ["Si", 0.1663, 0.1665, 0.564], ["Si", 0.3327, 0.4991, 0.564], ["Si", 0.4998, 0.8335, 0.5642], ["Si", 0.5, 0.3338, 0.5637], ["Si", 0.6669, 0.6663, 0.5634], ["Si", 0.8338, 0.9996, 0.5635], ["Si", 0.6662, 0.1672, 0.5634], ["Si", 0.8333, 0.5001, 0.5635], ["Si", 0.0002, 0.8336, 0.5639], ["Si", 0.001, 0.3345, 0.5638], ["C", 0.1667, 0.5, 0.5495], ["C", 0.3333, 0.8333, 0.5495], ["C", 0.1667, 1.0, 0.5495], ["C", 0.3333, 0.3333, 0.5495], ["C", 0.5, 0.6667, 0.5495], ["C", 0.5, 0.1667, 0.5495], ["C", 0.6667, 0.5, 0.5495], ["C", 0.8333, 0.8333, 0.5495], ["C", 0.6667, 1.0, 0.5495], ["C", 0.8333, 0.3333, 0.5495], ["C", 0.0, 0.6667, 0.5495], ["C", 0.0, 0.1667, 0.5495], ["Si", 0.1667, 0.5, 0.5066], ["Si", 0.3333, 0.8333, 0.5066], ["Si", 0.1667, 1.0, 0.5066], ["Si", 0.3333, 0.3333, 0.5066], ["Si", 0.5, 0.6667, 0.5066], ["Si", 0.5, 0.1667, 0.5066], ["Si", 0.6667, 0.5, 0.5066], ["Si", 0.8333, 0.8333, 0.5066], ["Si", 0.6667, 1.0, 0.5066], ["Si", 0.8333, 0.3333, 0.5066], ["Si", 0.0, 0.6667, 0.5066], ["Si", 0.0, 0.1667, 0.5066], ["C", 0.1667, 0.6667, 0.4923], ["C", 0.3333, 0.0, 0.4923], ["C", 0.1667, 0.1667, 0.4923], ["C", 0.3333, 0.5, 0.4923], ["C", 0.5, 0.8333, 0.4923], ["C", 0.5, 0.3333, 0.4923], ["C", 0.6667, 0.6667, 0.4923], ["C", 0.8333, 0.0, 0.4923], ["C", 0.6667, 0.1667, 0.4923], ["C", 0.8333, 0.5, 0.4923], ["C", 0.0, 0.8333, 0.4923], ["C", 0.0, 0.3333, 0.4923], ["Si", 0.1667, 0.6667, 0.4495], ["Si", 0.3333, 0.0, 0.4495], ["Si", 0.1667, 0.1667, 0.4495], ["Si", 0.3333, 0.5, 0.4495], ["Si", 0.5, 0.8333, 0.4495], ["Si", 0.5, 0.3333, 0.4495], ["Si", 0.6667, 0.6667, 0.4495], ["Si", 0.8333, 0.0, 0.4495], ["Si", 0.6667, 0.1667, 0.4495], ["Si", 0.8333, 0.5, 0.4495], ["Si", 0.0, 0.8333, 0.4495], ["Si", 0.0, 0.3333, 0.4495], ["C", 1.0, 0.5, 0.4354], ["C", 0.1667, 0.8333, 0.4354], ["C", 0.0, 0.0, 0.4354], ["C", 0.1667, 0.3333, 0.4354], ["C", 0.3333, 0.6667, 0.4354], ["C", 0.3333, 0.1667, 0.4354], ["C", 0.5, 0.5, 0.4354], ["C", 0.6667, 0.8333, 0.4354], ["C", 0.5, 1.0, 0.4354], ["C", 0.6667, 0.3333, 0.4354], ["C", 0.8333, 0.6667, 0.4354], ["C", 0.8333, 0.1667, 0.4354], ["Si", 1.0, 0.5, 0.3925], ["Si", 0.1667, 0.8333, 0.3925], ["Si", 0.0, 0.0, 0.3925], ["Si", 0.1667, 0.3333, 0.3925], ["Si", 0.3333, 0.6667, 0.3925], ["Si", 0.3333, 0.1667, 0.3925], ["Si", 0.5, 0.5, 0.3925], ["Si", 0.6667, 0.8333, 0.3925], ["Si", 0.5, 1.0, 0.3925], ["Si", 0.6667, 0.3333, 0.3925], ["Si", 0.8333, 0.6667, 0.3925], ["Si", 0.8333, 0.1667, 0.3925], ["C", 0.1667, 0.6667, 0.3782], ["C", 0.3333, 0.0, 0.3782], ["C", 0.1667, 0.1667, 0.3782], ["C", 0.3333, 0.5, 0.3782], ["C", 0.5, 0.8333, 0.3782], ["C", 0.5, 0.3333, 0.3782], ["C", 0.6667, 0.6667, 0.3782], ["C", 0.8333, 0.0, 0.3782], ["C", 0.6667, 0.1667, 0.3782], ["C", 0.8333, 0.5, 0.3782], ["C", 0.0, 0.8333, 0.3782], ["C", 0.0, 0.3333, 0.3782], ["H", 0.1667, 0.6667, 0.354], ["H", 0.3333, 0.0, 0.354], ["H", 0.1667, 0.1667, 0.354], ["H", 0.3333, 0.5, 0.354], ["H", 0.5, 0.8333, 0.354], ["H", 0.5, 0.3333, 0.354], ["H", 0.6667, 0.6667, 0.354], ["H", 0.8333, 0.0, 0.354], ["H", 0.6667, 0.1667, 0.354], ["H", 0.8333, 0.5, 0.354], ["H", 0.0, 0.8333, 0.354], ["H", 0.0, 0.3333, 0.354], ["Si", 0.9977, 0.4968, 0.0003], ["Si", 0.1657, 0.8289, 0.001], ["Si", 0.0016, 0.9988, 0.0003], ["Si", 0.1658, 0.3384, 0.9991], ["Si", 0.337, 0.6676, 0.9998], ["Si", 0.3295, 0.1646, 0.9985], ["Si", 0.5047, 0.502, 0.0002], ["Si", 0.6692, 0.8313, 0.9994], ["Si", 0.4999, 0.9997, 0.9992], ["Si", 0.668, 0.3285, 0.0011], ["Si", 0.832, 0.6631, 0.0013], ["Si", 0.8315, 0.166, 0.0011], ["C", 0.1669, 0.6628, 0.0141], ["C", 0.3319, 0.9997, 0.0136], ["C", 0.1668, 0.1692, 0.0131], ["C", 0.3363, 0.5006, 0.0138], ["C", 0.5029, 0.8338, 0.0133], ["C", 0.4991, 0.3302, 0.0127], ["C", 0.6682, 0.6671, 0.0151], ["C", 0.8341, 0.9991, 0.0135], ["C", 0.6651, 0.1633, 0.0152], ["C", 0.8328, 0.4976, 0.0148], ["C", 0.9997, 0.8313, 0.0144], ["C", 0.9985, 0.3323, 0.0147], ["Si", 0.1665, 0.6654, 0.057], ["Si", 0.3332, 0.0004, 0.0566], ["Si", 0.1669, 0.1675, 0.0565], ["Si", 0.3339, 0.5002, 0.0567], ["Si", 0.5007, 0.8333, 0.0566], ["Si", 0.4993, 0.3322, 0.0566], ["Si", 0.6667, 0.6671, 0.0573], ["Si", 0.8332, 0.9997, 0.0568], ["Si", 0.6661, 0.1657, 0.0574], ["Si", 0.8334, 0.4994, 0.0573], ["Si", 0.9998, 0.833, 0.0571], ["Si", 0.9998, 0.3333, 0.0571], ["C", 0.1667, 0.5, 0.0712], ["C", 0.3333, 0.8333, 0.0712], ["C", 0.1667, 1.0, 0.0712], ["C", 0.3333, 0.3333, 0.0712], ["C", 0.5, 0.6667, 0.0712], ["C", 0.5, 0.1667, 0.0712], ["C", 0.6667, 0.5, 0.0712], ["C", 0.8333, 0.8333, 0.0712], ["C", 0.6667, 1.0, 0.0712], ["C", 0.8333, 0.3333, 0.0712], ["C", 0.0, 0.6667, 0.0712], ["C", 0.0, 0.1667, 0.0712], ["Si", 0.1667, 0.5, 0.114], ["Si", 0.3333, 0.8333, 0.114], ["Si", 0.1667, 1.0, 0.114], ["Si", 0.3333, 0.3333, 0.114], ["Si", 0.5, 0.6667, 0.114], ["Si", 0.5, 0.1667, 0.114], ["Si", 0.6667, 0.5, 0.114], ["Si", 0.8333, 0.8333, 0.114], ["Si", 0.6667, 1.0, 0.114], ["Si", 0.8333, 0.3333, 0.114], ["Si", 0.0, 0.6667, 0.114], ["Si", 0.0, 0.1667, 0.114], ["C", 0.1667, 0.6667, 0.1283], ["C", 0.3333, 0.0, 0.1283], ["C", 0.1667, 0.1667, 0.1283], ["C", 0.3333, 0.5, 0.1283], ["C", 0.5, 0.8333, 0.1283], ["C", 0.5, 0.3333, 0.1283], ["C", 0.6667, 0.6667, 0.1283], ["C", 0.8333, 0.0, 0.1283], ["C", 0.6667, 0.1667, 0.1283], ["C", 0.8333, 0.5, 0.1283], ["C", 0.0, 0.8333, 0.1283], ["C", 0.0, 0.3333, 0.1283], ["Si", 0.1667, 0.6667, 0.1711], ["Si", 0.3333, 0.0, 0.1711], ["Si", 0.1667, 0.1667, 0.1711], ["Si", 0.3333, 0.5, 0.1711], ["Si", 0.5, 0.8333, 0.1711], ["Si", 0.5, 0.3333, 0.1711], ["Si", 0.6667, 0.6667, 0.1711], ["Si", 0.8333, 0.0, 0.1711], ["Si", 0.6667, 0.1667, 0.1711], ["Si", 0.8333, 0.5, 0.1711], ["Si", 0.0, 0.8333, 0.1711], ["Si", 0.0, 0.3333, 0.1711], ["C", 1.0, 0.5, 0.1852], ["C", 0.1667, 0.8333, 0.1852], ["C", 0.0, 0.0, 0.1852], ["C", 0.1667, 0.3333, 0.1852], ["C", 0.3333, 0.6667, 0.1852], ["C", 0.3333, 0.1667, 0.1852], ["C", 0.5, 0.5, 0.1852], ["C", 0.6667, 0.8333, 0.1852], ["C", 0.5, 1.0, 0.1852], ["C", 0.6667, 0.3333, 0.1852], ["C", 0.8333, 0.6667, 0.1852], ["C", 0.8333, 0.1667, 0.1852], ["Si", 1.0, 0.5, 0.2281], ["Si", 0.1667, 0.8333, 0.2281], ["Si", 0.0, 0.0, 0.2281], ["Si", 0.1667, 0.3333, 0.2281], ["Si", 0.3333, 0.6667, 0.2281], ["Si", 0.3333, 0.1667, 0.2281], ["Si", 0.5, 0.5, 0.2281], ["Si", 0.6667, 0.8333, 0.2281], ["Si", 0.5, 1.0, 0.2281], ["Si", 0.6667, 0.3333, 0.2281], ["Si", 0.8333, 0.6667, 0.2281], ["Si", 0.8333, 0.1667, 0.2281], ["C", 0.1667, 0.6667, 0.2424], ["C", 0.3333, 0.0, 0.2424], ["C", 0.1667, 0.1667, 0.2424], ["C", 0.3333, 0.5, 0.2424], ["C", 0.5, 0.8333, 0.2424], ["C", 0.5, 0.3333, 0.2424], ["C", 0.6667, 0.6667, 0.2424], ["C", 0.8333, 0.0, 0.2424], ["C", 0.6667, 0.1667, 0.2424], ["C", 0.8333, 0.5, 0.2424], ["C", 0.0, 0.8333, 0.2424], ["C", 0.0, 0.3333, 0.2424], ["H", 0.1667, 0.6667, 0.2666], ["H", 0.3333, 0.0, 0.2666], ["H", 0.1667, 0.1667, 0.2666], ["H", 0.3333, 0.5, 0.2666], ["H", 0.5, 0.8333, 0.2666], ["H", 0.5, 0.3333, 0.2666], ["H", 0.6667, 0.6667, 0.2666], ["H", 0.8333, 0.0, 0.2666], ["H", 0.6667, 0.1667, 0.2666], ["H", 0.8333, 0.5, 0.2666], ["H", 0.0, 0.8333, 0.2666], ["H", 0.0, 0.3333, 0.2666], ["O", 0.7261, 0.43, 0.8446], ["O", 0.1684, 0.9169, 0.9141], ["Lu", 0.1307, 0.4428, 0.8129], ["Lu", 0.4383, 0.5895, 0.7506], ["Al", 0.0707, 0.1671, 0.7649], ["O", 0.7102, 0.0206, 0.704], ["O", 0.6631, 0.1405, 0.8571], ["Lu", 0.9852, 0.6713, 0.9294], ["Lu", 0.5024, 0.831, 0.6794], ["O", 0.0604, 0.4475, 0.8605], ["O", 0.8336, 0.6673, 0.6573], ["O", 0.3197, 0.1647, 0.9596], ["Al", 0.8361, 0.3299, 0.9424], ["Al", 0.1552, 0.0469, 0.9375], ["O", 0.6576, 0.662, 0.776], ["Lu", 0.0887, 0.2857, 0.8863], ["O", 0.0994, 0.3405, 0.7668], ["Lu", 0.336, 0.8637, 0.9325], ["O", 0.9172, 0.378, 0.801], ["Al", 0.6902, 0.6766, 0.942], ["O", 0.5318, 0.5154, 0.9635], ["O", 0.2193, 0.1576, 0.7829], ["O", 0.9039, 0.2638, 0.9114], ["O", 0.9955, 0.9971, 0.6586], ["O", 0.7856, 0.4541, 0.7594], ["Lu", 0.4619, 0.6701, 0.8276], ["O", 0.5053, 0.0192, 0.6585], ["O", 0.2599, 0.6797, 0.821], ["O", 0.3991, 0.6758, 0.8733], ["O", 0.2894, 0.469, 0.7161], ["O", 0.9059, 0.0897, 0.8583], ["Lu", 0.1984, 0.6894, 0.8673], ["O", 0.5408, 0.1401, 0.7208], ["O", 0.9833, 0.4868, 0.9622], ["O", 0.0007, 0.5212, 0.6579], ["O", 0.6792, 0.939, 0.8981], ["Al", 0.4356, 0.5487, 0.8887], ["O", 0.4505, 0.1632, 0.828], ["O", 0.3793, 0.8633, 0.7151], ["Al", 0.6675, 0.5196, 0.7561], ["O", 0.0793, 0.5887, 0.7241], ["O", 0.556, 0.4846, 0.7236], ["O", 0.6307, 0.894, 0.8268], ["O", 0.338, 0.1761, 0.6575], ["O", 0.8394, 0.775, 0.9139], ["O", 0.2828, 0.9447, 0.7823], ["Lu", 0.3891, 0.3311, 0.8194], ["O", 0.1632, 0.3227, 0.6598], ["Lu", 0.3623, 0.3476, 0.6903], ["Lu", 0.0032, 0.8955, 0.8782], ["O", 0.851, 0.7212, 0.7194], ["O", 0.686, 0.8252, 0.9616], ["Lu", 0.8376, 0.3576, 0.8723], ["O", 0.3381, 0.6718, 0.9623], ["O", 0.4284, 0.7828, 0.7718], ["O", 0.3556, 0.4937, 0.7975], ["O", 0.8229, 0.6536, 0.9641], ["O", 0.8251, 0.1724, 0.9639], ["O", 0.9397, 0.073, 0.7948], ["O", 0.1632, 0.3641, 0.9629], ["Al", 0.7103, 0.0, 0.8612], ["O", 0.4725, 0.2026, 0.8968], ["O", 0.279, 0.442, 0.91], ["Lu", 0.1395, 0.4783, 0.6872], ["O", 0.668, 0.3429, 0.6573], ["O", 0.4927, 0.504, 0.8539], ["Lu", 0.9454, 0.3984, 0.75], ["Al", 0.4808, 0.1143, 0.8649], ["Lu", 0.673, 0.6623, 0.6894], ["Al", 0.2192, 0.5191, 0.9397], ["Lu", 0.2308, 0.7712, 0.7492], ["O", 0.536, 0.3703, 0.7811], ["O", 0.1615, 0.8181, 0.9642], ["Lu", 0.0015, 0.693, 0.6869], ["O", 0.0658, 0.094, 0.9088], ["O", 0.0087, 0.9993, 0.9631], ["Al", 0.986, 0.8753, 0.7374], ["O", 0.8326, 0.1675, 0.6548], ["O", 0.4928, 0.9976, 0.9627], ["Lu", 0.58, 0.9664, 0.742], ["O", 0.3045, 0.1718, 0.7194], ["O", 0.3171, 0.6534, 0.6583], ["O", 0.5805, 0.5565, 0.9102], ["O", 0.9299, 0.2997, 0.7079], ["Lu", 0.6978, 0.3173, 0.8029], ["O", 0.7923, 0.4406, 0.914], ["O", 0.5067, 0.508, 0.6579], ["Lu", 0.8362, 0.0197, 0.9309], ["Lu", 0.4434, 0.9429, 0.8123], ["Lu", 0.5308, 0.3389, 0.9333], ["Lu", 0.8024, 0.8371, 0.8024], ["Lu", 0.7073, 0.2149, 0.6864], ["O", 0.9869, 0.6829, 0.8777], ["Lu", 0.3244, 0.0194, 0.6902], ["O", 0.9911, 0.8498, 0.7772], ["O", 0.094, 0.9912, 0.8334], ["O", 0.5906, 0.105, 0.7804], ["Lu", 0.9273, 0.1001, 0.6895], ["O", 0.1738, 0.8421, 0.6583], ["O", 0.564, 0.7503, 0.7178], ["Al", 0.149, 0.9768, 0.7966], ["O", 0.6744, 0.8231, 0.6569], ["O", 0.8085, 0.7757, 0.8463], ["O", 0.9904, 0.0439, 0.7343], ["O", 0.3665, 0.9235, 0.8624], ["Al", 0.0276, 0.115, 0.8296], ["O", 0.1352, 0.8732, 0.7209], ["O", 0.1733, 0.2836, 0.8392], ["Lu", 0.4229, 0.1703, 0.7565], ["O", 0.6774, 0.3183, 0.9637], ["O", 0.1758, 0.637, 0.9171], ["Lu", 0.7336, 0.5908, 0.8722]]}, "definitions": "The barrier for holes is the channel's valence edge less the insulator's, and that for electrons is the insulator's conduction edge less the channel's. By our own rule, the glass's valence edge passes over one filled level for every 20 anions, which in oxides usually puts it 0.2 to 0.7 eV under the highest, and with nitrogen can put it further. Its conduction edge passes over up to as many empty levels that are spread over fewer than ten atoms.", "run_times": ["r²SCAN and HSE06 on the channel's crystal (8 atoms): 8 s on 16 vCPUs (Intel Xeon).", "melt, quench and vibrations of the glass with PET-MAD, 6 runs (100 atoms): 756 to 827 s each on 4 vCPUs (Intel Xeon).", "r²SCAN relaxation of the glass in the DFT code, 6 runs (100 atoms): 204 to 992 s each on 16 vCPUs (AMD EPYC, Intel Xeon).", "levels of the glass in the DFT code, once with HSE06 and twice with dielectric-dependent PBE0, 6 runs (100 atoms): 397 to 577 s each on 16 vCPUs (AMD EPYC).", "melt and quench of the insulator on the channel with PET-MAD, 10 runs (280 atoms): 597 to 1,494 s each on 16 vCPUs (AMD EPYC, Intel Xeon).", "r²SCAN relaxation of the stack in the DFT code, 10 runs (376 atoms): 216 to 457 s each on 16 vCPUs (AMD EPYC, Intel Xeon)."]}